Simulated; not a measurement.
{"formula": "La5O4F7", "space_group": "C2", "property": "relaxed structure and formation energy", "method": {"name": "r²SCAN", "program": "dft", "known_error": "On oxides and halides in our tests, it missed measured formation enthalpies by 0.07 eV per atom and volumes by 1% on average. Its competing phases and elements may have used any of our builds. Put on one zero, their energies agreed within 0.13 meV per atom in nine of ten, but about one magnetic run in fifty ended in another state."}, "notes": ["A learned potential took the relaxation's first steps, and DFT finished it. No distortion of lower symmetry was looked for, except any that an order of spins or orbitals brings, so the crystal may be unstable against one.", "The hull is built from a list of measured and predicted phases of these elements, in the same method. Most of those were relaxed by a learned potential and then loosely by DFT, which in a few left the potential's cell as it was.", "A label such as La1 counts that element's sites, in the structure's order.", "The formation energy is relative to double hcp La, O₂ molecules and F₂ molecules.", "Our list of phases has no other structure of this formula, so none was compared.", "The gap in r²SCAN is typically 20 to 30% too narrow, by our tests."], "structure": {"cell": {"a": 29.314, "b": 5.771, "c": 5.823, "beta": 90.34}, "sites": [["La", "4c", 0.0492, 0, 0.2178], ["La", "4c", 0.0492, 0.4954, 0.7854], ["La", "4c", 0.1465, 0.9961, 0.7765], ["La", "4c", 0.1475, 0.5225, 0.2218], ["La", "4c", 0.2494, 0.4637, 0.7749], ["O", "2a", 0, 0.2442, 0], ["O", "2a", 0, 0.7443, 0], ["O", "4c", 0.099, 0.7558, -0.0001], ["O", "4c", 0.1011, 0.2565, 0.0061], ["O", "4c", 0.2002, 0.7344, 0.9667], ["F", "2b", 0, 0.2538, 0.5], ["F", "2b", 0, 0.7538, 0.5], ["F", "4c", 0.0932, 0.2311, 0.5055], ["F", "4c", 0.0954, 0.7327, 0.5041], ["F", "4c", 0.1759, 0.3774, 0.5998], ["F", "4c", 0.1748, 0.9034, 0.3953], ["F", "4c", 0.1988, 0.2353, 0.0352], ["F", "4c", 0.2491, 0.5602, 0.3669]], "relaxed_in": "r²SCAN", "before_relaxation": {"source": "a guess, made by putting other elements into another crystal's structure, and relaxing or resizing it with learned potentials", "space_group": "C2", "cell": {"a": 29.259, "b": 5.805, "c": 5.803, "beta": 90.35}, "sites": [["La", "4c", 0.0491, 0, 0.2177], ["La", "4c", 0.0492, 0.4956, 0.7866], ["La", "4c", 0.1462, 0.995, 0.7777], ["La", "4c", 0.1476, 0.5214, 0.224], ["La", "4c", 0.2494, 0.4599, 0.7758], ["O", "2a", 0, 0.2454, 0], ["O", "2a", 0, 0.7455, 0], ["O", "4c", 0.0991, 0.7549, 0.0035], ["O", "4c", 0.1014, 0.2558, 0.0052], ["O", "4c", 0.2001, 0.7319, 0.9646], ["F", "2b", 0, 0.2508, 0.5], ["F", "2b", 0, 0.7504, 0.5], ["F", "4c", 0.0935, 0.2358, 0.5018], ["F", "4c", 0.0955, 0.736, 0.5079], ["F", "4c", 0.1764, 0.3685, 0.601], ["F", "4c", 0.1757, 0.8978, 0.3979], ["F", "4c", 0.1988, 0.2329, 0.0368], ["F", "4c", 0.2477, 0.5577, 0.3628]]}}, "values": {"formation_energy_eV_per_atom": -4.23, "energy_above_hull_meV_per_atom": 15, "cohesive_energy_eV_per_atom": 6.55, "band_gap_eV": 5.1, "gap_is_direct": true, "least_direct_gap_eV": 5.1, "density_g_per_cm3": 6.01, "volume_Å3_per_atom": 15.39, "magnetic_order": "none", "dimensions_of_bonding": 3, "is_polar": true, "nearest_neighbours_Å": {"La–O": 2.34, "La–F": 2.43}, "neighbours": {"La1 and La2": "4 O at 2.38 to 2.46 Å and 4 F at 2.49 to 2.65 Å [LaO₄F₄ cube]", "La3 and La4": "3 O at 2.34 to 2.47 Å and 5 F at 2.43 to 2.85 Å [more F from 3.10 Å]", "La5": "2 O at 2.41 and 2.48 Å and 6 F at 2.43 to 2.50 Å", "O1, O2 and O3": "4 La at 2.34 to 2.43 Å", "O4": "4 La (1 at 2.40, 2 at 2.42 and 1 at 2.46 Å)", "O5": "4 La at 2.41 to 2.48 Å", "F1, F2 and F3": "4 La at 2.49 to 2.85 Å", "F4": "4 La at 2.53 to 2.65 Å", "F5 and F6": "3 La at 2.43 to 2.58 Å", "F7": "4 La at 2.44 to 2.55 Å", "F8": "2 La at 2.44 and 2.47 Å (123° apart)"}, "shortest_distances_of_other_pairs_Å": {"La–La": 3.77}, "lowest_mixture_of_other_formulas": [{"formula": "LaOF", "space_group": "P4/nmm", "share_of_atoms": 0.75, "formation_energy_eV_per_atom": -4.158, "structure_is_from": "the Materials Project"}, {"formula": "LaF3", "space_group": "P-3c1", "share_of_atoms": 0.25, "formation_energy_eV_per_atom": -4.508, "structure_is_from": "the Materials Project"}], "energy_above_that_mixture_meV_per_atom": 15}, "notes_on_the_results": {"notes": ["Through their 4 O and 4 F, La1 and La2 each share edges with 12 La. Through their 3 O and 5 F, La3 and La4 each share edges with 10 La, and corners with 2 La. Through its 2 O and 6 F, La5 shares edges with 6 La, and corners with 6 La.", "The relaxed crystal is itself among the listed phases, one built by analogy with a form of Y₅O₄F₇.", "No moments survive from a start with parallel spins.", "The band gap is direct, at the zone-boundary point k = (1, 0, −0.5). The conduction bands are as low at the zone-boundary point k = (0, 0, 0.5), to within 0.01 eV. Here k is in the reciprocal axes of the conventional cell."]}, "run_times": {"relaxation_and_ground_state": ["The learned potential PET-MAD, first guess at the structure, which DFT may not use (32 atoms): 11 s on 4 vCPUs (Intel Xeon).", "r²SCAN single point, 2 runs (32 atoms): 16 s (25 k-points, spin-polarised) and 24 s (80 k-points) on 16 vCPUs (AMD EPYC).", "r²SCAN relaxation (32 atoms, 25 k-points, 6 steps): 27 s on 16 vCPUs (AMD EPYC).", "r²SCAN single point with band energies, 3 runs (32 atoms, 25 k-points): from 11 s (bands at 10 k-points) to 29 s (bands at 31 k-points) on 16 vCPUs (AMD EPYC), summing to 69 s.", "Together these used 37 vCPU-minutes."]}}